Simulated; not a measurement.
{"material": "amorphous Sn₄₉In₂₉Zn₂₂ oxide", "family": "amorphous oxide semiconductors", "design": {"base": "Sn", "second": "Zn", "second_percent": 22, "third": "In", "third_percent": 29, "fourth": null, "fourth_percent": 0}, "nominal_atomic_percent": {"In": 11.01, "O": 62.05, "Sn": 18.6, "Zn": 8.35}, "method": "One cell of this glass, which learned potentials quenched from the melt and DFT then relaxed. One cell's values scatter about the glass's. Springs kept the hot anions from pairing. So fast a quench leaves more disorder than a real glass has, and the composition may really crystallise or unmix. VASP then calculated the cells in r²SCAN+rVV10 at one k-point, without spin. A cell counts as relaxed if no force is over 0.15 eV/Å. A learned potential proposes how the ions follow a strain or a field, and directions in which it slides are pinned. That can leave one cell's modulus a fifth too high. The moduli are Voigt's averages, an upper bound. Neighbours are counted within 1.32 times the cation's usual distance to its three nearest anions, and their means are over the cations. The mean bond length averages each kind of bond's median. The formation energy is from the elements' crystals and molecules, whose runs had their own cutoff and k-meshes, with no correction. The electrons' responses are plain r²SCAN's. ε∞ is from our DFT code, by perturbation theory on a 3×3×3 mesh, with the cells as VASP had relaxed them. The ions' part of κ is VASP's, with Born charges from a finite field at one k-point. The spectrum is VASP's, of independent electrons on a 3×3×3 mesh, with the empty bands raised by HSE06's shift. Tauc's line is fitted where α is 30,000 to 200,000 per cm, and no gap is given where it ends well below the cells' lowest transitions. The index is at 633 nm, from our DFT code's ε∞, with that spectrum's dispersion.", "check_against_measurements": {"summary": "Against measurements on dense films and bulk glasses of oxides and oxynitrides, this method's mean error, and its root-mean-square error in a change, were: density 1% low and 5% (45 cases); Young's modulus 18% low and 21% (29 cases); index 1% high and 3% (34 cases); dielectric constant κ 3% low and 37% (76 cases); Tauc gap 13% low and 23% (31 cases, and 1 with no value). Over amorphous materials of all sorts, they were 1% high and 2% for 50 bond lengths, and 1% high and 13% for 53 coordination numbers. No formation energy or thermal conductivity was compared. Those cases had ε∞ from VASP's finite field at one k-point, so the index and κ with our DFT code's ε∞ haven't been compared with measurements.", "properties": {"density": {"bar": "met", "least_change_taken_as_resolved": "12%"}, "Young's modulus": {"bar": "missed, with an error in a change of 21% (23% among films), against a bar of 11% and 64% for predicting no change", "least_change_taken_as_resolved": "26%"}, "refractive index": {"bar": "missed, with an error in a change of 4.1% among films, against a bar of 3.5% and 19% for predicting no change", "least_change_taken_as_resolved": "7%"}, "dielectric constant κ": {"bar": "missed, with an error in a change of 37% (45% among films), against a bar of 15% and 90% for predicting no change", "least_change_taken_as_resolved": "57%"}, "mean bond length": {"bar": "missed, with an error in a change of 2.7% among films, against a bar of 2% and 22% for predicting no change", "least_change_taken_as_resolved": "4%"}, "mean coordination number": {"bar": "missed, with an error in a change of 13% (15% among films), against a bar of 10% and 69% for predicting no change", "least_change_taken_as_resolved": "17%"}}}, "atoms_in_the_cell": {"In": 10, "O": 60, "Sn": 18, "Zn": 9}, "density_g_per_cm3": 6.237, "youngs_modulus_gpa": 102.597, "mean_coordination": 5.351, "mean_bond_length_angstrom": 2.073, "formation_energy_ev_per_atom": -1.709, "static_dielectric_constant": 12.665, "refractive_index": 2.114, "bulk_modulus_gpa": 102.02, "shear_modulus_gpa": 38.501, "electronic_dielectric_constant": 4.21, "hse06_gap_between_levels_at_gamma_ev": 2.241, "failures": [], "structure_from_the_learned_potential": {"cubic_cell_side_angstrom": 10.889, "positions_angstrom": {"In": [[9.185, 3.726, 6.475], [6.982, 9.807, 9.562], [1.649, 1.802, 8.234], [8.572, 10.156, 1.573], [4.099, 10.07, 8.149], [10.671, 9.882, 4.205], [10.851, 5.633, 4.121], [2.208, 7.324, 1.67], [1.567, 7.545, 9.095], [10.249, 5.081, 9.124]], "O": [[1.684, 6.342, 10.841], [0.332, 1.046, 9.736], [9.683, 8.833, 2.713], [9.873, 3.805, 4.541], [5.892, 3.256, 8.165], [5.678, 2.989, 0.308], [10.286, 7.335, 8.561], [8.871, 10.549, 9.106], [3.091, 0.726, 7.036], [5.344, 1.527, 5.485], [1.653, 2.782, 6.374], [6.793, 6.088, 9.981], [1.973, 4.735, 4.226], [7.706, 10.358, 3.655], [0.768, 8.895, 10.481], [5.188, 6.073, 7.599], [6.729, 5.436, 1.787], [6.465, 8.516, 5.006], [3.029, 3.703, 1.119], [9.248, 8.759, 5.57], [0.692, 7.833, 4.768], [10.803, 5.658, 6.245], [8.536, 4.951, 8.02], [2.92, 1.86, 3.683], [3.135, 2.903, 9.318], [4.787, 10.256, 3.409], [3.499, 8.132, 8.831], [4.248, 5.513, 10.433], [3.439, 6.954, 5.464], [6.954, 8.213, 2.127], [8.567, 6.222, 3.853], [4.224, 9.311, 6.144], [5.977, 8.524, 8.149], [8.405, 1.856, 7.223], [5.61, 0.595, 9.031], [10.354, 0.95, 4.482], [3.231, 9.118, 1.694], [1.927, 10.103, 4.221], [4.297, 0.564, 1.181], [1.267, 8.723, 7.176], [3.95, 4.062, 5.889], [0.154, 3.289, 2.186], [1.361, 0.596, 1.522], [8.41, 8.612, 10.833], [5.542, 8.572, 10.726], [8.284, 2.724, 10.13], [7.849, 3.028, 2.721], [0.5, 6.409, 2.346], [5.13, 3.987, 3.251], [5.785, 5.979, 4.883], [0.512, 3.893, 10.528], [3.029, 0.26, 9.644], [3.854, 6.191, 2.385], [1.636, 5.404, 8.41], [9.372, 1.192, 1.464], [6.822, 10.861, 0.702], [9.319, 5.729, 0.156], [10.584, 3.038, 8.071], [7.249, 3.822, 5.543], [6.703, 10.619, 6.761]], "Sn": [[6.437, 1.599, 7.292], [2.414, 8.66, 5.51], [4.377, 1.663, 10.373], [10.506, 7.61, 6.585], [7.103, 4.675, 3.736], [8.089, 8.198, 3.892], [5.124, 7.042, 9.383], [2.912, 0.119, 2.658], [9.64, 2.271, 3.254], [5.34, 9.607, 1.526], [4.873, 4.627, 1.32], [9.41, 1.602, 8.952], [2.414, 4.572, 10.189], [3.911, 5.347, 4.256], [6.123, 10.552, 4.879], [7.743, 6.824, 0.675], [5.349, 7.533, 6.283], [3.378, 2.126, 5.6]], "Zn": [[0.25, 2.029, 0.63], [1.608, 10.52, 10.757], [7.222, 4.226, 9.294], [10.805, 5.063, 1.147], [5.755, 4.477, 6.633], [2.014, 3.356, 2.785], [7.466, 2.19, 0.934], [1.753, 4.674, 6.568], [9.942, 8.996, 9.704]]}}, "structure_relaxed_by_dft": {"cubic_cell_side_angstrom": 10.877, "positions_angstrom": {"In": [[9.177, 3.728, 6.47], [6.98, 9.798, 9.54], [1.654, 1.801, 8.223], [8.573, 10.156, 1.567], [4.091, 10.064, 8.145], [10.659, 9.866, 4.204], [10.837, 5.614, 4.114], [2.184, 7.329, 1.676], [1.566, 7.535, 9.091], [10.234, 5.076, 9.109]], "O": [[1.69, 6.332, 10.834], [0.341, 1.03, 9.713], [9.67, 8.821, 2.707], [9.857, 3.793, 4.536], [5.876, 3.239, 8.178], [5.68, 2.997, 0.3], [10.274, 7.331, 8.551], [8.872, 10.546, 9.112], [3.081, 0.709, 7.016], [5.333, 1.521, 5.48], [1.634, 2.769, 6.359], [6.785, 6.09, 9.977], [1.969, 4.731, 4.221], [7.68, 10.346, 3.641], [0.772, 8.871, 10.497], [5.158, 6.059, 7.596], [6.723, 5.422, 1.789], [6.467, 8.497, 5.015], [3.033, 3.681, 1.1], [9.234, 8.737, 5.563], [0.706, 7.828, 4.759], [10.786, 5.649, 6.237], [8.511, 4.957, 8.008], [2.923, 1.862, 3.671], [3.139, 2.904, 9.294], [4.784, 10.24, 3.408], [3.495, 8.121, 8.806], [4.246, 5.516, 10.425], [3.435, 6.958, 5.448], [6.924, 8.187, 2.125], [8.556, 6.208, 3.847], [4.233, 9.309, 6.136], [5.994, 8.499, 8.127], [8.4, 1.857, 7.223], [5.609, 0.596, 9.017], [10.294, 0.933, 4.484], [3.226, 9.11, 1.693], [1.93, 10.115, 4.218], [4.305, 0.578, 1.18], [1.275, 8.718, 7.168], [3.934, 4.061, 5.891], [0.152, 3.296, 2.189], [1.362, 0.608, 1.523], [8.396, 8.601, 10.825], [5.512, 8.59, 10.699], [8.278, 2.723, 10.13], [7.832, 3.016, 2.722], [0.484, 6.412, 2.345], [5.113, 3.97, 3.249], [5.78, 5.972, 4.871], [0.522, 3.88, 10.513], [3.028, 0.265, 9.636], [3.837, 6.183, 2.381], [1.642, 5.404, 8.392], [9.379, 1.193, 1.456], [6.82, 10.862, 0.7], [9.316, 5.718, 0.152], [10.57, 3.049, 8.066], [7.23, 3.803, 5.55], [6.726, 10.602, 6.753]], "Sn": [[6.435, 1.599, 7.274], [2.42, 8.67, 5.501], [4.38, 1.669, 10.356], [10.502, 7.601, 6.577], [7.088, 4.66, 3.741], [8.074, 8.182, 3.881], [5.122, 7.039, 9.374], [2.918, 0.125, 2.649], [9.63, 2.267, 3.244], [5.341, 9.605, 1.524], [4.868, 4.623, 1.319], [9.406, 1.609, 8.95], [2.418, 4.571, 10.168], [3.904, 5.343, 4.249], [6.108, 10.527, 4.885], [7.745, 6.809, 0.682], [5.339, 7.516, 6.278], [3.363, 2.125, 5.59]], "Zn": [[0.261, 2.036, 0.619], [1.604, 10.507, 10.745], [7.207, 4.224, 9.303], [10.803, 5.053, 1.142], [5.742, 4.465, 6.648], [2.015, 3.354, 2.77], [7.442, 2.166, 0.937], [1.772, 4.67, 6.549], [9.934, 8.984, 9.708]]}}, "run_times": ["r²SCAN response to a field in our DFT code, 4 runs (97 to 103 atoms): 28 to 45 s each on one H100."]}